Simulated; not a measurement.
{"material": "Sr₀.₅Ca₀.₅Hf₀.₇₅Sn₀.₂₅O₃/SrSnO₃ on AgTa₀.₅Nb₀.₅O₃(001)", "family": "junctions of perovskite oxides", "design": {"substrate": "AgTa0.5Nb0.5O3", "face": "001", "first": "Sr0.5Ca0.5Hf0.75Sn0.25O3", "second": "SrSnO3"}, "junction": "Sr₀.₅Ca₀.₅Hf₀.₇₅Sn₀.₂₅O₃/SrSnO₃ on AgTa₀.₅Nb₀.₅O₃(001)", "structure": "perovskite", "substrate": "AgTa₀.₅Nb₀.₅O₃", "face": "(001)", "method": {"program": "dft", "version": "0.2.0 for most permittivities and relaxations of superlattices", "settings": "PAW at 520 eV. Each layer is relaxed in r²SCAN as a strained bulk crystal. Its band edges are those of a dielectric-dependent hybrid, which is PBE0 with its share of exact exchange set once to the inverse of the layer's electronic permittivity in r²SCAN. r²SCAN adds the shifts from a finer k-mesh and from spin–orbit coupling. The potentials at the atoms of an r²SCAN superlattice line up the two layers, whose middles are held while the interfaces relax, and the barriers are the mean of its two interfaces'."}, "check_against_measurements": {"summary": "The barrier for holes was compared with five measured junctions (Schafranek et al., 2011; Treske et al., 2015; Baniecki et al., 2017; Kim et al., 2019; Hoffmann et al., 2026), which are too few for a verdict. Two of the five are photoemission values that their authors think 0.3 and 0.4 eV too small, and two more junctions were left out since laboratories disagree. Its mean error was 0.58 eV in a value, more than the measured values' mean size of 0.34 eV, and 0.43 eV in a change between two junctions, which beats predicting no change (0.73 eV) only through one of the five. Two barriers calculated as 1.1 eV were measured as 0.16 and 0.30 eV, and one calculated as −0.54 eV as 0.15 eV. HSE06, which hadn't been chosen beforehand, did better on the same five, with 0.37 eV in a value and 0.16 eV in a change. The barrier for electrons did worse than predicting no change, with a mean error of 1.2 eV on six junctions, whose values were derived from valence offsets and gaps, or from tunnelling fits that their authors call underestimates (Kim et al., 2017 and 2019; Cho et al., 2021). Alloys and the gaps are unchecked.", "properties": {"barrier for holes": {"bar": "missed, with too few cases, an error in a change of 0.43 eV, against a bar of 0.35 and 0.73 for predicting no change, and an error in a value of 0.58 eV, against a bar of 0.17", "least_change_taken_as_resolved": "0.75 eV"}}, "failed": {"barrier for electrons": "an error in a change of 0.83 eV, against a bar of 0.13 and 0.27 for predicting no change"}}, "warnings": "An alloy is one small ordered cell, the interfaces are undoped, and the atoms don't vibrate. Whether a layer could be grown, or would relax its strain, separate or take another structure, is untested. Each bulk layer keeps a centre of inversion, so a ferroelectric is calculated unpolarised. The superlattice's free planes can polarise. In five junctions with a titanate, barring their moves in the plane changed the r²SCAN line-up by up to 0.05 eV. Relaxed in the DFT code's r²SCAN, eleven alloys' lattice constants lay from 0.1% below to 0.8% above the interpolated ones, so an alloy's strains can be out by that much. Two B cations in equal amounts are in rock-salt order, whose gap may be far from a random alloy's. The layers share an AO plane at one interface and a BO₂ plane at the other, and the barriers are the mean of the two. Those planes leave no charge even where the cations' valences differ, so any electron gas is left out.", "definitions": "The barrier for electrons is the second layer's conduction edge less the first's, and that for holes is the first's valence edge less the second's. Of the four methods, the last is the result, and the only one that the check against measurements speaks of. The substrate only sets the lattice in the plane. Strain is positive under tension, against a lattice that in an alloy is interpolated linearly between calculated ones.", "barriers_from_the_first_layer_into_the_second_eV": {"r²SCAN": {"electrons": -2.371, "holes": 0.224}, "HSE06": {"electrons": -2.579, "holes": 0.271}, "dielectric-dependent hybrid": {"electrons": -2.579, "holes": 0.321}, "that hybrid with spin–orbit coupling": {"electrons": -2.571, "holes": 0.351}}, "calculated_alignment": "staggered (type II)", "layers": [{"material": "Sr₀.₅Ca₀.₅Hf₀.₇₅Sn₀.₂₅O₃", "is_an_ordered_model_of_an_alloy": true, "strains_along_the_cell_vectors_in_the_plane_percent": [-2.51, -2.51], "principal_strains_in_the_plane_percent": [-2.51, -2.51], "strain_along_the_growth_percent": 2.17, "mean_bonds_A": {"Hf–O": 2.063, "Sn–O": 2.05}, "mean_B_O_B_angles_degrees": {"in the plane": 149.0, "across the plane": 156.3}, "electronic_permittivity_r2scan": 4.02, "share_of_exact_exchange": 0.249, "orbitals_of_the_edges_r2scan": {"valence": {"O 2p": 0.979, "Hf 5p": 0.009, "Hf 4f": 0.01}, "conduction": {"O 2s": 0.112, "O 2p": 0.118, "Hf 6s": 0.016, "Hf 5d": 0.413, "Sn 5s": 0.339}}, "gap_eV": {"r²SCAN": 5.084, "HSE06": 6.192, "dielectric-dependent hybrid": 6.92, "that hybrid with spin–orbit coupling": 6.886}, "structure_before_relaxing_A": {"symbols": ["O", "O", "O", "O", "O", "O", "O", "O", "O", "O", "O", "O", "Hf", "Hf", "Hf", "Sn", "Sr", "Ca", "Sr", "Ca"], "cell": [[5.554, 0.0, 0.0], [0.0, 5.554, 0.0], [0.0, 0.0, 8.180834]], "positions": [[1.24965, 1.52735, -0.204515], [4.02665, 1.24965, 0.204515], [1.52735, 4.30435, -0.204515], [4.30435, 4.02665, 0.204515], [0.277708, 0.0, 2.045208], [2.499292, 2.777, 2.045208], [1.24965, 1.52735, 4.294932], [4.02665, 1.24965, 3.885902], [1.52735, 4.30435, 4.294932], [4.30435, 4.02665, 3.885902], [-0.277708, 0.0, 6.135625], [3.054708, 2.777, 6.135625], [0.0, 0.0, 0.0], [2.777, 2.777, 0.0], [0.0, 0.0, 4.090417], [2.777, 2.777, 4.090417], [2.777, 0.0, 2.045208], [0.0, 2.777, 2.045208], [2.777, 0.0, 6.135625], [0.0, 2.777, 6.135625]]}, "structure_after_relaxing_A": {"symbols": ["O", "O", "O", "O", "O", "O", "O", "O", "O", "O", "O", "O", "Hf", "Hf", "Hf", "Sn", "Sr", "Ca", "Sr", "Ca"], "cell": [[5.554, 0.0, 0.0], [0.0, 5.554, 0.0], [-0.000186, 0.018256, 8.231551]], "positions": [[1.058742, 1.735807, 7.817469], [3.835426, 1.05963, 0.191474], [1.718388, 4.512626, 8.040077], [4.495072, 3.836449, 0.414082], [0.329561, 0.257345, 2.060282], [2.328085, 2.757159, 2.060417], [1.096663, 1.702538, 4.532895], [3.865028, 1.114763, 3.916739], [1.688785, 4.457493, 4.314812], [4.457151, 3.869718, 3.698656], [5.224253, -0.239089, 6.171269], [3.225729, 2.815097, 6.171134], [0.0, 0.0, 0.0], [2.777, 2.777, -0.0], [-9.3e-05, 0.009128, 4.115776], [2.776907, 2.786128, 4.115776], [2.817574, -0.173323, 2.06586], [0.003944, 2.606249, 2.06887], [2.73624, 0.191579, 6.165691], [-0.00413, 2.966007, 6.162681]]}}, {"material": "SrSnO₃", "is_an_ordered_model_of_an_alloy": false, "strains_along_the_cell_vectors_in_the_plane_percent": [-2.95, -2.95], "principal_strains_in_the_plane_percent": [-2.95, -2.95], "strain_along_the_growth_percent": 3.19, "mean_bonds_A": {"Sn–O": 2.041}, "mean_B_O_B_angles_degrees": {"in the plane": 153.5, "across the plane": 179.9}, "electronic_permittivity_r2scan": 3.92, "share_of_exact_exchange": 0.255, "orbitals_of_the_edges_r2scan": {"valence": {"O 2p": 0.986, "Sr 4p": 0.01}, "conduction": {"O 2s": 0.257, "O 2p": 0.146, "Sn 5s": 0.508, "Sr 4s": 0.007, "Sr 5s": 0.081}}, "gap_eV": {"r²SCAN": 2.937, "HSE06": 3.883, "dielectric-dependent hybrid": 4.662, "that hybrid with spin–orbit coupling": 4.667}, "structure_before_relaxing_A": {"symbols": ["O", "O", "O", "O", "O", "O", "O", "O", "O", "O", "O", "O", "Sn", "Sn", "Sn", "Sn", "Sr", "Sr", "Sr", "Sr"], "cell": [[5.554, 0.0, 0.0], [0.0, 5.554, 0.0], [0.0, 0.0, 8.240886]], "positions": [[1.24965, 1.52735, -0.206011], [4.02665, 1.24965, 0.206011], [1.52735, 4.30435, -0.206011], [4.30435, 4.02665, 0.206011], [0.277716, 0.0, 2.060222], [2.499284, 2.777, 2.060222], [1.52735, 1.24965, 4.326454], [4.30435, 1.52735, 3.914433], [1.24965, 4.02665, 4.326454], [4.02665, 4.30435, 3.914433], [-0.277716, 0.0, 6.180665], [3.054716, 2.777, 6.180665], [0.0, 0.0, 0.0], [2.777, 2.777, 0.0], [0.0, 0.0, 4.120443], [2.777, 2.777, 4.120443], [2.777, 0.0, 2.060222], [0.0, 2.777, 2.060222], [2.777, 0.0, 6.180665], [0.0, 2.777, 6.180665]]}, "structure_after_relaxing_A": {"symbols": ["O", "O", "O", "O", "O", "O", "O", "O", "O", "O", "O", "O", "Sn", "Sn", "Sn", "Sn", "Sr", "Sr", "Sr", "Sr"], "cell": [[5.554, 0.0, 0.0], [0.0, 5.554, 0.0], [0.0, -0.000541, 8.352573]], "positions": [[1.061598, 1.714864, 8.351565], [3.838598, 1.061595, 0.001008], [1.715402, 4.491864, 8.351565], [4.492402, 3.838595, 0.001008], [0.00158, -0.000135, 2.088143], [2.77542, 2.776865, 2.088143], [1.715402, 1.061324, 4.177295], [4.492402, 1.715135, 4.175278], [1.061598, 3.838324, 4.177295], [3.838598, 4.492135, 4.175278], [5.55242, -0.000406, 6.26443], [2.77858, 2.776594, 6.26443], [0.0, 0.0, 0.0], [2.777, 2.777, -0.0], [0.0, -0.000271, 4.176287], [2.777, 2.776729, 4.176287], [2.776672, -0.000135, 2.088143], [0.000328, 2.776865, 2.088143], [2.777328, -0.000406, 6.26443], [-0.000328, 2.776594, 6.26443]]}}], "superlattice": {"thicknesses_A": {"Sr₀.₅Ca₀.₅Hf₀.₇₅Sn₀.₂₅O₃": 22.6, "SrSnO₃": 27.1}, "atoms_held": [1, 3, 6, 8, 11, 14, 17, 20, 23, 26, 29, 31, 34, 36, 39, 42, 45, 48, 51, 53, 56, 59, 63, 66, 70, 73, 76, 79, 82, 85, 89, 92, 95, 98, 102, 105, 108, 111, 115, 118], "structure_before_relaxing_A": {"symbols": ["O", "O", "O", "O", "O", "O", "O", "O", "O", "O", "O", "O", "O", "O", "O", "O", "O", "O", "O", "O", "O", "O", "O", "O", "O", "O", "O", "O", "O", "O", "O", "O", "O", "Hf", "Hf", "Hf", "Hf", "Hf", "Hf", "Hf", "Hf", "Sn", "Sn", "Sn", "Sr", "Sr", "Sr", "Ca", "Ca", "Ca", "Sr", "Sr", "Ca", "Ca", "Ca", "O", "O", "O", "O", "O", "O", "O", "O", "O", "O", "O", "O", "O", "O", "O", "O", "O", "O", "O", "O", "O", "O", "O", "O", "O", "O", "O", "O", "O", "O", "O", "O", "O", "O", "O", "O", "O", "O", "O", "Sn", "Sn", "Sn", "Sn", "Sn", "Sn", "Sn", "Sn", "Sn", "Sn", "Sn", "Sn", "Sn", "Sr", "Sr", "Sr", "Sr", "Sr", "Sr", "Sr", "Sr", "Sr", "Sr", "Sr", "Sr", "Sr"], "cell": [[5.554, 0.0, 0.0], [0.0, 5.554, 0.0], [-0.000512, 0.048446, 49.782628]], "positions": [[1.058417, 1.765997, 49.368545], [1.058742, 1.735807, 7.817469], [1.058556, 1.754063, 16.04902], [3.83524, 1.077886, 8.423025], [3.835054, 1.096142, 16.654576], [1.718063, 4.542816, 49.591153], [1.718388, 4.512626, 8.040077], [1.718202, 4.530882, 16.271628], [4.494886, 3.854705, 8.645633], [4.4947, 3.872961, 16.877184], [0.329561, 0.257345, 2.060282], [0.329375, 0.275601, 10.291833], [0.329189, 0.293857, 18.523384], [2.328085, 2.757159, 2.060417], [2.327899, 2.775415, 10.291968], [2.327713, 2.793671, 18.523519], [1.096663, 1.702538, 4.532895], [1.096477, 1.720794, 12.764446], [1.096291, 1.73905, 20.995997], [3.865028, 1.114763, 3.916739], [3.864842, 1.133019, 12.14829], [3.864656, 1.151275, 20.379841], [1.688785, 4.457493, 4.314812], [1.688599, 4.475749, 12.546363], [1.688413, 4.494005, 20.777914], [4.457151, 3.869718, 3.698656], [4.456965, 3.887974, 11.930207], [4.456779, 3.90623, 20.161758], [5.224253, 5.314911, 6.171269], [5.224067, 5.333167, 14.40282], [3.225729, 2.815097, 6.171134], [3.225543, 2.833353, 14.402685], [3.225357, 2.851609, 22.634236], [0.0, -0.0, -0.0], [5.553814, 0.018256, 8.231551], [5.553628, 0.036512, 16.463102], [2.776814, 2.795256, 8.231551], [2.776628, 2.813512, 16.463102], [5.553907, 0.009128, 4.115776], [5.553721, 0.027384, 12.347327], [5.553535, 0.04564, 20.578878], [2.776907, 2.786128, 4.115776], [2.776721, 2.804384, 12.347327], [2.776535, 2.82264, 20.578878], [2.817574, 5.380677, 2.06586], [2.817388, 5.398933, 10.297411], [2.817202, 5.417189, 18.528962], [0.003944, 2.606249, 2.06887], [0.003758, 2.624505, 10.300421], [0.003572, 2.642761, 18.531972], [2.73624, 0.191579, 6.165691], [2.736054, 0.209835, 14.397242], [5.54987, 2.966007, 6.162681], [5.549684, 2.984263, 14.394232], [5.549498, 3.002519, 22.625783], [1.061087, 1.765474, 24.7239], [1.061087, 1.764933, 33.076473], [1.061087, 1.764392, 41.429046], [3.838086, 1.111664, 24.725916], [3.838086, 1.111123, 33.078489], [3.838087, 1.110582, 41.431062], [3.838598, 1.061595, 0.001008], [1.71489, 4.542474, 24.7239], [1.71489, 4.541933, 33.076473], [1.71489, 4.541392, 41.429046], [4.49189, 3.888664, 24.725916], [4.49189, 3.888123, 33.078489], [4.49189, 3.887582, 41.431062], [4.492402, 3.838595, 0.001008], [0.001069, 0.049934, 26.813051], [0.001069, 0.049393, 35.165624], [0.001069, 0.048852, 43.518197], [2.774908, 2.826934, 26.813051], [2.774908, 2.826393, 35.165624], [2.774908, 2.825852, 43.518197], [1.71489, 1.111393, 28.902203], [1.71489, 1.110852, 37.254776], [1.71489, 1.110311, 45.607349], [4.49189, 1.765204, 28.900186], [4.49189, 1.764663, 37.252759], [4.49189, 1.764122, 45.605332], [1.061087, 3.888393, 28.902203], [1.061087, 3.887852, 37.254776], [1.061087, 3.887311, 45.607349], [3.838086, 4.542204, 28.900186], [3.838086, 4.541663, 37.252759], [3.838086, 4.541122, 45.605332], [5.551909, 0.050204, 22.636765], [5.551908, 0.049663, 30.989338], [5.551908, 0.049122, 39.341911], [5.551908, 0.048581, 47.694484], [2.778068, 2.826663, 30.989338], [2.778068, 2.826122, 39.341911], [2.778069, 2.825581, 47.694484], [5.553488, 0.050069, 24.724908], [5.553488, 0.049528, 33.077481], [5.553489, 0.048987, 41.430054], [2.776488, 2.827069, 24.724908], [2.776488, 2.826528, 33.077481], [2.776488, 2.825987, 41.430054], [2.777, 2.777, -0.0], [5.553488, 0.049798, 28.901195], [5.553489, 0.049257, 37.253768], [5.553488, 0.048716, 45.606341], [2.776488, 2.826798, 28.901195], [2.776488, 2.826257, 37.253768], [2.776488, 2.825716, 45.606341], [2.77616, 0.049934, 26.813051], [2.77616, 0.049393, 35.165624], [2.77616, 0.048852, 43.518197], [-0.000183, 2.826934, 26.813051], [-0.000183, 2.826393, 35.165624], [-0.000183, 2.825852, 43.518197], [2.776816, 0.050204, 22.636765], [2.776816, 0.049663, 30.989338], [2.776816, 0.049122, 39.341911], [2.776817, 0.048581, 47.694484], [5.553161, 2.826663, 30.989338], [5.553161, 2.826122, 39.341911], [5.553161, 2.825581, 47.694484]]}, "structure_after_relaxing_A": {"symbols": ["O", "O", "O", "O", "O", "O", "O", "O", "O", "O", "O", "O", "O", "O", "O", "O", "O", "O", "O", "O", "O", "O", "O", "O", "O", "O", "O", "O", "O", "O", "O", "O", "O", "Hf", "Hf", "Hf", "Hf", "Hf", "Hf", "Hf", "Hf", "Sn", "Sn", "Sn", "Sr", "Sr", "Sr", "Ca", "Ca", "Ca", "Sr", "Sr", "Ca", "Ca", "Ca", "O", "O", "O", "O", "O", "O", "O", "O", "O", "O", "O", "O", "O", "O", "O", "O", "O", "O", "O", "O", "O", "O", "O", "O", "O", "O", "O", "O", "O", "O", "O", "O", "O", "O", "O", "O", "O", "O", "O", "Sn", "Sn", "Sn", "Sn", "Sn", "Sn", "Sn", "Sn", "Sn", "Sn", "Sn", "Sn", "Sn", "Sr", "Sr", "Sr", "Sr", "Sr", "Sr", "Sr", "Sr", "Sr", "Sr", "Sr", "Sr", "Sr"], "cell": [[5.554, 0.0, 0.0], [0.0, 5.554, 0.0], [-0.000512, 0.048446, 49.782628]], "positions": [[1.064083, 1.762067, 49.571123], [1.058742, 1.735807, 7.817469], [1.057168, 1.758924, 16.050653], [3.83524, 1.077886, 8.423025], [3.826563, 1.097348, 16.64561], [1.721244, 4.519254, 49.649128], [1.718388, 4.512626, 8.040077], [1.714477, 4.536797, 16.282702], [4.494886, 3.854705, 8.645633], [4.492309, 3.879623, 16.891206], [0.272655, 0.222892, 2.05698], [0.329375, 0.275601, 10.291833], [0.306403, 0.314767, 18.535932], [2.369737, 2.737655, 2.070145], [2.327899, 2.775415, 10.291968], [2.33274, 2.791507, 18.530053], [1.105085, 1.697161, 4.512683], [1.096477, 1.720794, 12.764446], [1.058866, 1.783903, 21.00053], [3.858931, 1.088749, 3.943928], [3.864842, 1.133019, 12.14829], [3.841563, 1.15944, 20.425659], [1.707378, 4.457402, 4.291041], [1.688599, 4.475749, 12.546363], [1.697668, 4.533815, 20.750677], [4.486816, 3.841914, 3.703019], [4.456965, 3.887974, 11.930207], [4.447056, 3.920843, 20.208997], [5.234579, 5.305279, 6.171364], [5.224067, 5.333167, 14.40282], [3.2264, 2.817687, 6.172887], [3.225543, 2.833353, 14.402685], [3.167984, 2.877562, 22.649658], [0.020471, -0.011023, 0.000435], [5.553814, 0.018256, 8.231551], [5.549296, 0.045901, 16.467522], [2.776814, 2.795256, 8.231551], [2.775847, 2.819804, 16.466221], [5.556279, -0.000919, 4.11897], [5.553721, 0.027384, 12.347327], [5.550154, 0.066694, 20.593734], [2.797147, 2.780931, 4.119445], [2.776721, 2.804384, 12.347327], [2.752269, 2.835787, 20.588712], [2.820619, 5.396123, 2.049777], [2.817388, 5.398933, 10.297411], [2.814171, 5.435266, 18.539279], [0.040752, 2.608868, 2.028086], [0.003758, 2.624505, 10.300421], [0.001391, 2.668077, 18.563168], [2.737895, 0.184981, 6.164447], [2.736054, 0.209835, 14.397242], [5.5537, 2.955951, 6.152613], [5.549684, 2.984263, 14.394232], [5.507014, 3.004205, 22.69796], [1.077606, 1.763426, 24.398183], [1.061087, 1.764933, 33.076473], [1.055496, 1.772463, 41.404398], [3.840099, 1.132814, 24.851113], [3.838086, 1.111123, 33.078489], [3.839542, 1.11796, 41.438447], [3.844593, 1.073853, 0.080733], [1.693817, 4.537028, 24.618832], [1.71489, 4.541933, 33.076473], [1.714443, 4.546877, 41.417359], [4.489787, 3.905454, 24.930694], [4.49189, 3.888123, 33.078489], [4.484406, 3.897879, 41.453624], [4.46838, 3.831975, 0.316664], [0.164794, 0.13845, 26.796262], [0.001069, 0.049393, 35.165624], [0.066106, 0.072584, 43.515914], [2.605023, 2.78091, 26.794996], [2.774908, 2.826393, 35.165624], [2.711928, 2.795852, 43.517236], [1.727731, 1.094916, 28.982175], [1.71489, 1.110852, 37.254776], [1.685291, 1.14476, 45.703844], [4.482164, 1.745142, 28.859], [4.49189, 1.764663, 37.252759], [4.486905, 1.769402, 45.55621], [1.06212, 3.880359, 28.932143], [1.061087, 3.887852, 37.254776], [1.072194, 3.908477, 45.640289], [3.866112, 4.510312, 28.803289], [3.838086, 4.541663, 37.252759], [3.828941, 4.553738, 45.500405], [5.287542, -0.159386, 22.657715], [5.505966, 0.037329, 30.983671], [5.551908, 0.049122, 39.341911], [5.398921, -0.030344, 47.684983], [2.81958, 2.851367, 30.983027], [2.778068, 2.826122, 39.341911], [2.952684, 2.878595, 47.69221], [5.535347, 0.064968, 24.70843], [5.553488, 0.049528, 33.077481], [5.554499, 0.056037, 41.429099], [2.790151, 2.84888, 24.70203], [2.776488, 2.826528, 33.077481], [2.771009, 2.830461, 41.4303], [2.763719, 2.759335, 0.013665], [5.568269, 0.044386, 28.890163], [5.553489, 0.049257, 37.253768], [5.539723, 0.053802, 45.601728], [2.769516, 2.811878, 28.888364], [2.776488, 2.826257, 37.253768], [2.782565, 2.840284, 45.607081], [2.766988, 0.024176, 26.807234], [2.77616, 0.049393, 35.165624], [2.751892, 0.078664, 43.511099], [0.019495, 2.795305, 26.818953], [-0.000183, 2.826393, 35.165624], [0.006017, 2.842129, 43.515141], [2.726295, 0.212115, 22.667347], [2.801276, 0.020888, 30.988361], [2.776816, 0.049122, 39.341911], [2.789377, 0.068164, 47.675253], [5.54676, 2.810547, 30.985613], [5.553161, 2.826122, 39.341911], [5.535979, 2.845274, 47.661568]]}}, "run_times": ["r²SCAN relaxation of a strained layer in the DFT code, 4 runs (20 atoms): 49 to 111 s each on 16 vCPUs (Intel Xeon).", "r²SCAN bands and permittivity of a strained layer in the DFT code, 2 runs (20 atoms): 119 to 315 s each on 16 vCPUs (Intel Xeon).", "r²SCAN, HSE06, dielectric-dependent hybrid and spin–orbit levels of a strained layer in the DFT code, 2 runs (20 atoms): 153 to 247 s each on 16 vCPUs (AMD EPYC, Intel Xeon).", "r²SCAN relaxation of the superlattice (120 atoms): 259 s on 16 vCPUs (Intel Xeon)."]}